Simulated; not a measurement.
{"material": "amorphous Fe₈₃B₁₀Si₇", "nominal_atomic_percent": {"B": 10.0, "Fe": 83.0, "Si": 7.0}, "how_its_cells_were_made": "The learned potential PET-OMat-S 1.0 cooled 4 melts of about 100 atoms (starting temperature 2500 to 2700 K) at 68 to 220 K/ps, with its pressure corrected to DFT's, to 45% of their starting temperature, and then to 300 K in a few ps. VASP, in r²SCAN at one k-point, with collinear spin from a ferromagnetic start, then relaxed each glass's atoms and volume at 0 K. So fast a quench leaves more disorder than a real glass has, and the composition may really crystallise or unmix.", "cell": "Number 2 of 4. One cell's values scatter about the glass's.", "atoms_in_the_cell": {"B": 10, "Fe": 83, "Si": 7}, "structure": {"method": "A learned potential's quench, relaxed in r²SCAN by VASP.", "cubic_cell_side_angstrom": 10.422, "positions_angstrom": {"B": [[9.09, 2.51, 9.34], [0.66, 10.42, 8.55], [7.64, 3.36, 4.42], [1.44, 3.99, 8.19], [3.99, 6.75, 8.92], [3.72, 9.78, 3.46], [6.48, 2.66, 7.32], [7.07, 0.36, 1.69], [3.61, 1.52, 0.24], [3.52, 2.03, 2.03]], "Fe": [[4.85, 8.74, 7.74], [2.17, 2.82, 6.56], [5.11, 3.46, 2.7], [4.46, 8.3, 10.41], [7.46, 8.67, 7.62], [5.43, 5.72, 1.58], [2.0, 8.76, 3.49], [1.24, 4.72, 4.49], [0.3, 6.58, 0.09], [7.45, 5.55, 4.96], [1.53, 5.54, 6.68], [8.94, 7.16, 1.57], [9.93, 1.4, 2.57], [7.0, 7.54, 3.47], [1.29, 3.4, 2.46], [4.45, 2.36, 6.79], [7.48, 3.69, 8.92], [7.82, 6.03, 7.71], [7.41, 2.15, 2.76], [1.25, 6.64, 2.49], [8.59, 7.87, 5.52], [8.58, 10.27, 6.22], [5.4, 5.09, 9.62], [5.75, 4.72, 7.09], [7.65, 1.43, 10.41], [0.55, 2.14, 8.81], [6.54, 9.44, 5.36], [1.64, 1.88, 0.82], [5.16, 5.89, 4.16], [3.97, 7.61, 2.47], [7.51, 4.82, 2.64], [0.22, 8.8, 9.81], [4.87, 1.02, 3.71], [5.75, 9.43, 2.43], [0.36, 0.95, 6.68], [2.11, 10.4, 10.0], [6.47, 0.54, 7.81], [9.5, 3.73, 3.71], [3.88, 6.63, 6.86], [3.28, 6.1, 0.36], [9.81, 4.5, 8.6], [4.49, 8.44, 4.81], [2.49, 8.42, 8.61], [9.46, 6.19, 3.72], [8.51, 1.89, 7.54], [6.16, 7.15, 6.17], [0.63, 9.72, 1.71], [2.05, 0.88, 2.97], [3.61, 4.58, 5.61], [2.6, 0.49, 5.18], [1.84, 6.11, 8.88], [7.97, 3.79, 6.39], [10.34, 3.38, 6.47], [3.54, 10.17, 1.46], [10.07, 6.92, 8.0], [5.27, 2.61, 9.17], [6.47, 9.73, 10.08], [5.72, 3.59, 4.92], [1.43, 4.24, 10.37], [6.14, 7.19, 9.03], [5.44, 1.4, 1.16], [4.42, 0.25, 9.18], [7.98, 5.55, 0.02], [8.05, 10.24, 3.58], [3.18, 2.77, 4.15], [3.19, 5.03, 2.71], [3.51, 4.54, 8.24], [2.86, 2.39, 8.95], [6.56, 3.56, 0.76], [0.19, 10.15, 4.59], [9.01, 1.77, 4.94], [6.74, 1.52, 5.5], [2.41, 8.64, 6.17], [3.8, 3.65, 0.62], [8.89, 10.28, 8.76], [9.24, 3.11, 0.85], [2.81, 6.65, 4.58], [9.62, 5.58, 6.02], [0.12, 9.03, 7.11], [8.43, 7.9, 9.65], [2.55, 0.35, 7.58], [0.6, 7.39, 5.12], [8.58, 9.51, 1.15]], "Si": [[2.16, 8.2, 0.77], [10.09, 0.78, 0.15], [6.69, 7.69, 0.97], [4.65, 0.1, 6.2], [10.02, 5.04, 1.73], [0.87, 2.19, 4.57], [9.73, 8.47, 3.28]]}}, "density": {"method": "The volume that VASP's r²SCAN gave after the learned potential's quench.", "known_error": "Against 31 measured amorphous metals it was 3% high on average, and its root-mean-square error in a change was 9%.", "g_per_cm3": 7.25}}